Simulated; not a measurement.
{"formula": "MgAu2F8", "space_group": "P2_1/c", "property": "phonon spectrum", "method": {"name": "harmonic phonons by finite displacements in r²SCAN", "program": "The DFT code for the forces and phonopy 4.13 for the interpolation, with our own scripts for the force constants and sums", "known_error": "In our tests of r²SCAN on insulators without moments, the highest optical frequency at Γ, without any longitudinal shift, was typically 1.3% from the measured one (91 crystals) and the entropy at 298 K 1.2% (62), with nine in ten within about 6 and 4%, but one soft polar mode was 30% too low."}, "notes": ["The force constants are from frozen waves at 8 distinct wavevectors, on a superlattice that is at least 10 Å across.", "The LO–TO splitting is from Born charges and ε∞ found by perturbation theory with r²SCAN.", "The optical frequencies at Γ are without the shift of the longitudinal modes.", "The sums over the modes are given whether or not the crystal survives to each temperature, and leave out anharmonicity and thermal expansion.", "An instability between the calculated wavevectors could be missed, as could a weak one to a uniform strain.", "The Debye temperature is that of a Debye spectrum with the same mean frequency, and can lie far from the usual one, which rests on the sound waves.", "The dispersion's lines are in the reciprocal axes of the conventional cell, and run from Γ up to the wave that doubles the primitive cell. A point with * is interpolated, which is least sure for the lowest branches, and can make a real mode imaginary. At ζ = 0 the longitudinal modes have their shift for that direction.", "Wavevectors q are in the reciprocal axes of the conventional cell.", "The values leave out spin–orbit coupling.", "The remaining notes are on the crystal's structure and ground state.", "In our tests on compounds of Rh, Ir, Pd, Pt or Au with oxygen or a halogen, the gap in r²SCAN was typically 30 to 50% narrower than HSE06's, which may itself be too wide.", "With spin–orbit coupling a gap in r²SCAN is usually too narrow, so it needn't be nearer the real one than the gap without."], "caution": "The crystal's structure or ground state is in some doubt; see the notes after the results.", "values": {"has_imaginary_modes": false, "highest_frequency_cm-1": 660, "optical_frequencies_at_gamma_cm-1": [33, 57, 61, 63, 70, 73, 73, 74, 91, 92, 94, 100, 113, 118, 133, 139, 143, 150, 168, 173, 194, 196, 208, 211, 219, 224, 227, 236, 237, 237, 243, 253, 256, 259, 271, 272, 272, 288, 297, 316, 318, 329, 339, 369, 373, 402, 410, 543, 543, 548, 551, 568, 569, 572, 589, 591, 603, 611, 612, 614, 623, 625, 653], "highest_longitudinal_frequency_at_gamma_cm-1": 660, "frequencies_at_zone_boundary_cm-1": {"q = (0, 0, 1/2)": [26, 26, 36, 36, 46, 46, 58, 58, 70, 70, 86, 86, 96, 96, 113, 113, 129, 129, 137, 137, 159, 159, 181, 181, 203, 203, 214, 214, 227, 227, 227, 227, 247, 247, 258, 258, 267, 267, 277, 277, 291, 291, 314, 314, 341, 341, 376, 376, 407, 407, 544, 544, 550, 550, 570, 570, 590, 590, 605, 605, 614, 614, 617, 617, 654, 654], "q = (0, 1/2, 0)": [32, 32, 40, 40, 60, 60, 67, 67, 72, 72, 81, 81, 96, 96, 114, 114, 123, 123, 142, 142, 156, 156, 185, 185, 209, 209, 219, 219, 225, 225, 236, 236, 240, 240, 261, 261, 262, 262, 276, 276, 290, 290, 313, 313, 335, 335, 380, 380, 422, 422, 542, 542, 550, 550, 570, 570, 578, 578, 596, 596, 612, 612, 620, 620, 632, 632], "q = (0, 1/2, 1/2)": [33, 33, 44, 44, 58, 58, 65, 65, 66, 66, 84, 84, 96, 96, 115, 115, 117, 117, 151, 151, 154, 154, 185, 185, 211, 211, 216, 216, 226, 226, 232, 232, 250, 250, 253, 253, 262, 262, 274, 274, 296, 296, 312, 312, 334, 334, 375, 375, 422, 422, 542, 542, 551, 551, 575, 575, 579, 579, 602, 602, 610, 610, 622, 622, 626, 626], "q = (1/2, 0, 0)": [39, 40, 46, 58, 59, 63, 70, 71, 73, 74, 92, 92, 105, 106, 115, 120, 121, 128, 132, 143, 154, 173, 176, 178, 191, 203, 204, 210, 214, 217, 226, 237, 240, 243, 247, 258, 266, 273, 280, 281, 288, 297, 307, 309, 337, 342, 365, 378, 412, 412, 545, 550, 555, 564, 565, 571, 574, 591, 592, 600, 612, 613, 620, 625, 637, 653], "q = (1/2, 0, 1/2)": [40, 40, 56, 56, 60, 60, 68, 68, 76, 76, 88, 88, 103, 103, 121, 121, 130, 130, 142, 142, 155, 155, 177, 177, 196, 196, 209, 209, 216, 216, 224, 224, 241, 241, 262, 262, 269, 269, 279, 279, 289, 289, 308, 308, 343, 343, 371, 371, 411, 411, 549, 549, 555, 555, 569, 569, 585, 585, 600, 600, 614, 614, 621, 621, 643, 643], "q = (1/2, 1/2, 0)": [47, 47, 64, 64, 67, 67, 73, 73, 77, 77, 85, 85, 114, 114, 119, 119, 127, 127, 135, 135, 160, 160, 181, 181, 198, 198, 205, 205, 219, 219, 230, 230, 248, 248, 257, 257, 263, 263, 282, 282, 291, 291, 305, 305, 340, 340, 376, 376, 410, 410, 547, 547, 561, 561, 570, 570, 575, 575, 594, 594, 610, 610, 622, 622, 633, 633], "q = (1/2, 1/2, 1/2)": [49, 49, 56, 56, 64, 64, 75, 75, 80, 80, 87, 87, 108, 108, 121, 121, 128, 128, 137, 137, 159, 159, 182, 182, 194, 194, 208, 208, 218, 218, 230, 230, 249, 249, 256, 256, 263, 263, 277, 277, 298, 298, 306, 306, 339, 339, 374, 374, 410, 410, 548, 548, 554, 554, 572, 572, 579, 579, 603, 603, 606, 606, 623, 623, 629, 629]}, "dispersion_cm-1": {"(ζ, 0, 0)": {"ζ = 0": [0, 0, 0, 33, 57, 61, 63, 70, 73, 73, 74, 91, 92, 94, 100, 114, 118, 133, 139, 143, 150, 168, 173, 194, 196, 208, 211, 219, 224, 227, 237, 237, 239, 250, 253, 256, 259, 272, 272, 273, 288, 297, 316, 318, 339, 346, 369, 378, 408, 410, 543, 543, 548, 555, 568, 569, 588, 591, 603, 611, 612, 614, 616, 623, 653, 654], "ζ = 1/4*": [23, 33, 34, 52, 58, 58, 62, 71, 72, 76, 85, 92, 95, 103, 112, 119, 121, 129, 136, 147, 153, 161, 175, 186, 200, 202, 208, 212, 216, 221, 224, 237, 240, 251, 253, 262, 265, 272, 275, 280, 289, 290, 311, 312, 341, 345, 370, 373, 410, 411, 545, 545, 553, 553, 567, 570, 586, 590, 603, 606, 612, 614, 619, 623, 641, 654], "ζ = 1/2": [39, 40, 46, 58, 59, 63, 70, 71, 73, 74, 92, 92, 105, 106, 115, 120, 121, 128, 132, 143, 154, 173, 176, 178, 191, 203, 204, 210, 214, 217, 226, 237, 240, 243, 247, 258, 266, 273, 280, 281, 288, 297, 307, 309, 337, 342, 365, 378, 412, 412, 545, 550, 555, 564, 565, 571, 574, 591, 592, 600, 612, 613, 620, 625, 637, 653]}, "(0, ζ, 0)": {"ζ = 0": [0, 0, 0, 33, 57, 61, 63, 70, 73, 74, 74, 91, 94, 94, 100, 113, 118, 133, 139, 148, 150, 168, 173, 194, 196, 207, 219, 224, 225, 227, 236, 237, 237, 243, 253, 256, 259, 271, 272, 273, 288, 297, 316, 318, 329, 341, 373, 392, 402, 428, 543, 543, 548, 551, 568, 569, 572, 589, 591, 603, 612, 614, 614, 625, 632, 653], "ζ = 1/4*": [17, 25, 30, 41, 53, 62, 65, 69, 71, 74, 76, 86, 94, 100, 107, 112, 117, 132, 141, 146, 150, 165, 177, 190, 200, 210, 218, 223, 225, 229, 234, 238, 239, 240, 256, 260, 260, 267, 273, 279, 285, 296, 313, 316, 332, 339, 376, 388, 409, 428, 542, 543, 549, 551, 569, 570, 572, 587, 591, 602, 611, 614, 615, 624, 629, 645], "ζ = 1/2": [32, 32, 40, 40, 60, 60, 67, 67, 72, 72, 81, 81, 96, 96, 114, 114, 123, 123, 142, 142, 156, 156, 185, 185, 209, 209, 219, 219, 225, 225, 236, 236, 240, 240, 261, 261, 262, 262, 276, 276, 290, 290, 313, 313, 335, 335, 380, 380, 422, 422, 542, 542, 550, 550, 570, 570, 578, 578, 596, 596, 612, 612, 620, 620, 632, 632]}, "(0, 0, ζ)": {"ζ = 0": [0, 0, 0, 33, 57, 61, 63, 70, 73, 73, 74, 92, 92, 94, 100, 114, 118, 133, 139, 143, 150, 168, 173, 194, 196, 208, 211, 219, 224, 227, 237, 237, 241, 247, 253, 256, 259, 272, 272, 273, 288, 297, 316, 318, 339, 342, 369, 385, 404, 410, 543, 543, 548, 554, 568, 569, 587, 591, 603, 611, 612, 613, 614, 623, 653, 655], "ζ = 1/4*": [14, 18, 21, 37, 51, 56, 64, 65, 67, 71, 77, 91, 94, 94, 109, 113, 122, 134, 137, 141, 151, 166, 176, 187, 199, 209, 217, 217, 218, 226, 229, 236, 245, 251, 251, 261, 261, 269, 273, 280, 286, 296, 315, 316, 340, 342, 371, 382, 405, 409, 543, 544, 548, 552, 569, 570, 588, 590, 603, 609, 613, 615, 615, 621, 653, 655], "ζ = 1/2": [26, 26, 36, 36, 46, 46, 58, 58, 70, 70, 86, 86, 96, 96, 113, 113, 129, 129, 137, 137, 159, 159, 181, 181, 203, 203, 214, 214, 227, 227, 227, 227, 247, 247, 258, 258, 267, 267, 277, 277, 291, 291, 314, 314, 341, 341, 376, 376, 407, 407, 544, 544, 550, 550, 570, 570, 590, 590, 605, 605, 614, 614, 617, 617, 654, 654]}}, "density_of_states": {"bin_width_cm-1": 40, "percent_of_modes": [2, 13, 9, 8, 5, 11, 11, 7, 3, 3, 3, 0, 0, 6, 8, 9, 1]}, "mean_frequency_cm-1": 290, "mean_frequency_by_element_cm-1": {"Mg": 318, "Au": 147, "F": 322}, "debye_temperature_of_the_mean_frequency_K": 555, "widest_gap_cm-1": 114, "branch_groups": [{"branches": 44, "range_cm-1": [0, 318], "kinetic_energy_percent": {"F": 71, "Au": 24}}, {"branches": 2, "range_cm-1": [329, 356], "kinetic_energy_percent": {"Mg": 58, "F": 38}}, {"branches": 2, "range_cm-1": [365, 392], "kinetic_energy_percent": {"Mg": 64, "F": 35}}, {"branches": 2, "range_cm-1": [402, 428], "kinetic_energy_percent": {"Mg": 60, "F": 38}}, {"branches": 16, "range_cm-1": [542, 660], "kinetic_energy_percent": {"F": 91}}], "zero_point_energy_meV_per_atom": 53.8, "vibrational_free_energy_meV_per_atom": {"50 K": 53, "100 K": 50, "200 K": 36, "298 K": 13, "600 K": -96, "1000 K": -296}, "vibrational_entropy_J_per_K_mol_atoms": {"50 K": 3.4, "100 K": 8.8, "200 K": 18.6, "298 K": 26.1, "600 K": 41.7, "1000 K": 54.0}, "isochoric_heat_capacity_J_per_K_mol_atoms": {"50 K": 5.3, "100 K": 10.8, "200 K": 17.3, "298 K": 20.5, "600 K": 23.6, "1000 K": 24.4}, "isochoric_specific_heat_at_298_K_J_per_g_K": 0.395, "mean_on_site_force_constant_N_per_m": {"Mg": 162, "Au": 573, "F": 157}, "rms_displacement_along_one_axis_at_298_K_Å": {"Mg": 0.109, "Au": 0.105, "F": 0.141}, "rms_displacement_along_one_axis_at_0_K_Å": {"Mg": 0.054, "Au": 0.035, "F": 0.067}, "rms_displacement_by_axis_at_298_K_Å": {"Mg": {"a": 0.097, "b": 0.126, "c": 0.1}, "Au": {"a": 0.101, "b": 0.112, "c": 0.1}, "F": {"a": 0.128, "b": 0.159, "c": 0.126}}}, "structure": {"cell": {"a": 5.494, "b": 5.543, "c": 10.694, "beta": 109.55}, "sites": [["Mg", "2a", 0, 0, 0], ["Au", "4e", 0.3715, 0.206, 0.3363], ["F", "4e", 0.0739, 0.0986, 0.19], ["F", "4e", 0.1671, 0.2109, 0.4553], ["F", "4e", 0.3251, 0.6866, 0.521], ["F", "4e", 0.4287, 0.6974, 0.2788]], "relaxed_in": "r²SCAN", "starting_structure": "a measured one from the Crystallography Open Database"}, "ground_state": {"method": "r²SCAN", "program": "dft", "energy_above_hull_meV_per_atom": 0, "magnetic_order": "none"}, "notes_on_the_results": {"notes": ["The zone's boundary is listed only where a wave doubles the cell. The softest mode there has 70% of its kinetic energy on Au and 28% on F, and moves the atoms mostly along b. F moves furthest.", "The remaining notes are on the crystal's structure and ground state.", "Learned potentials relaxed some other structures of this formula and put them higher, and DFT didn't calculate them, so one may still be lower."]}, "run_times": {"this_property": ["r²SCAN single point (22 atoms, 64 k-points): 27 s on 4 vCPUs (AMD EPYC).", "r²SCAN single point, 158 runs: from 10 s (22 atoms, 64 k-points) to 45 s (44 atoms, 32 k-points) on 16 vCPUs (AMD EPYC), summing to 68 min.", "r²SCAN DFPT permittivity and Born charges with their ground state (22 atoms, 48 k-points, further k-points of its own for the field's response): 30 s on 16 vCPUs (AMD EPYC).", "phonopy, phonon spectrum and thermal properties from given force constants (22 atoms): 15 s on 4 vCPUs (Intel Xeon).", "phonopy, phonon density of states from given force constants (22 atoms): 5 s on 4 vCPUs (Intel Xeon).", "phonopy, phonon dispersion from given force constants (22 atoms): 2 s on 4 vCPUs (Intel Xeon).", "Together these used 18 vCPU-hours."]}}